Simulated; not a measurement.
{"formula": "Y2Ag2In3", "space_group": "C2/m", "property": "relaxed structure and formation energy", "method": {"name": "r²SCAN", "program": "dft", "known_error": "On alloys and other crystals with few anions or none in our tests, it missed measured formation enthalpies by 0.05 eV per atom and volumes by 1.5% on average. Its competing phases and elements may have used any of our builds. Put on one zero, their energies agreed within 0.13 meV per atom in nine of ten, but about one magnetic run in fifty ended in another state."}, "notes": ["A learned potential took the relaxation's first steps, and DFT finished it. No distortion of lower symmetry was looked for, except any that an order of spins or orbitals brings, so the crystal may be unstable against one.", "The hull is built from a list of measured and predicted phases of these elements, in the same method. Most of those were relaxed by a learned potential and then loosely by DFT, which in a few left the potential's cell as it was.", "In our tests the cohesive energies of 22 transition metals missed by 0.4 eV per atom on average, and a compound carries its elements' errors in proportion.", "The states at the Fermi level are averaged over about 0.1 eV.", "A label such as In1 counts that element's sites, in the structure's order.", "The formation energy is relative to hcp Y (ferromagnetic in r²SCAN, unlike the real metal; the moments lower that metal by about 40 meV per Y atom), fcc Ag and tetragonal In.", "Our list of phases has no other structure of this formula, so none was compared."], "values": {"formation_energy_eV_per_atom": -0.423, "energy_above_hull_meV_per_atom": 72, "cohesive_energy_eV_per_atom": 3.45, "band_gap_eV": 0.0, "states_at_fermi_level_per_eV_per_atom": 0.39, "unenhanced_sommerfeld_coefficient_mJ_per_K2_per_mol_of_atoms": 0.92, "density_g_per_cm3": 7.47, "volume_Å3_per_atom": 23.44, "magnetic_order": "none", "dimensions_of_bonding": 3, "is_polar": false, "nearest_neighbours_Å": {"Ag–In": 2.77, "Y–Ag": 3.16}, "neighbours": {"Y": "4 Ag (1 at 3.16, 2 at 3.18 and 1 at 3.25 Å), 8 In at 3.27 to 3.68 Å and 2 Y at 3.76 Å", "Ag": "5 In (1 at 2.77, 2 at 2.85 and 2 at 2.91 Å) and 4 Y (1 at 3.16, 2 at 3.18 and 1 at 3.25 Å)", "In1": "4 Ag at 2.85 Å, 2 In at 2.94 Å and 6 Y (4 at 3.49 and 2 at 3.54 Å)", "In2": "3 Ag (1 at 2.77 and 2 at 2.91 Å), 2 In at 2.90 and 2.94 Å and 5 Y (2 at 3.27, 2 at 3.45 and 1 at 3.68 Å) [2 more In at 3.60 Å]"}, "shortest_distances_of_other_pairs_Å": {"Ag–Ag": 3.51}, "lowest_mixture_of_other_formulas": [{"formula": "Y2AgIn3", "space_group": "P3m1", "share_of_atoms": 0.429, "formation_energy_eV_per_atom": -0.57, "structure_is_by_analogy": true}, {"formula": "YAg2In", "space_group": "Fm-3m", "share_of_atoms": 0.429, "formation_energy_eV_per_atom": -0.41, "structure_is_from": "the Materials Project"}, {"formula": "YIn3", "space_group": "Pm-3m", "share_of_atoms": 0.143, "formation_energy_eV_per_atom": -0.528, "structure_is_from": "the Materials Project"}], "energy_above_that_mixture_meV_per_atom": 72}, "structure": {"cell": {"a": 10.999, "b": 4.488, "c": 7.311, "beta": 114.57}, "sites": [["Y", "4i", 0.3536, 0, 0.215], ["Ag", "4i", 0.3503, 0, 0.7813], ["In", "2a", 0, 0, 0], ["In", "4i", 0.1111, 0, 0.4417]], "relaxed_in": "r²SCAN", "before_relaxation": {"source": "a calculated one from the Alexandria database", "space_group": "C2/m", "cell": {"a": 11, "b": 4.528, "c": 7.366, "beta": 114.03}, "sites": [["Y", "4i", 0.3533, 0, 0.2154], ["Ag", "4i", 0.3501, 0, 0.7843], ["In", "2a", 0, 0, 0], ["In", "4i", 0.1121, 0, 0.4424]]}}, "notes_on_the_results": {"notes": ["No lower state came from starting with parallel or opposed spins."]}, "run_times": {"relaxation_and_ground_state": ["The learned potential PET-MAD, first guess at the structure, which DFT may not use (7 atoms): 10 s on 4 vCPUs (AMD EPYC).", "r²SCAN single point, 10 runs (7 atoms): from 11 s (200 k-points, light settings) to 29 s (200 k-points, spin-polarised, light settings) on 4 vCPUs (Intel Xeon), summing to 3.1 min.", "r²SCAN single point, 4 runs (14 atoms, spin-polarised, light settings): from 10 s (100 k-points) to 24 s (120 k-points) on 16 vCPUs, summing to 66 s.", "r²SCAN relaxation, 2 runs (7 atoms): 8 s (240 k-points, 6 steps) and 20 s (525 k-points, 4 steps) on 16 vCPUs.", "r²SCAN single point with band energies (7 atoms, 288 k-points, bands at 386 k-points): 7 s on 16 vCPUs (AMD EPYC).", "Together these used 40 vCPU-minutes."]}}